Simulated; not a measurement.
{"formula": "C5H16N2O11S2U", "space_group": "P-1", "property": "refractive index and optical absorption", "method": {"name": "r²SCAN+rVV10 by independent particles, moved to HSE06's gap, without excitons, local fields, phonons or spin–orbit coupling", "program": "dft", "known_error": "In our tests on 54 crystals with direct gaps over 1.2 eV, it missed the refractive index measured below the gap by 3% on average, while Abbe numbers were about a quarter too high, and absorption near the edge was often only half the measured."}, "notes": ["The onsets share the error of HSE06's gap.", "Coordinates of k are in the reciprocal axes of the conventional cell.", "The remaining notes are on the crystal's structure and ground state.", "The gap in r²SCAN+rVV10 is typically 20 to 30% too narrow, by our tests.", "With spin–orbit coupling a gap in r²SCAN+rVV10 is usually too narrow, so it needn't be nearer the real one than the gap without."], "caution": "Some of these results are doubtful; see the notes after them.", "structure": {"cell": {"a": 7.887, "b": 8.026, "c": 10.936, "alpha": 72.7, "beta": 82.4, "gamma": 78.57}, "sites": [["N", "2i", 0.0595, 0.2639, 0.2487], ["N", "2i", 0.4155, 0.2767, 0.2771], ["H", "2i", 0.0025, 0.6564, 0.6945], ["H", "2i", 0.0136, 0.7457, 0.2045], ["H", "2i", 0.0054, 0.8803, 0.8654], ["H", "2i", 0.019, 0.3252, 0.6442], ["H", "2i", 0.0842, 0.4827, 0.0876], ["H", "2i", 0.0884, 0.0443, 0.4113], ["H", "2i", 0.1468, 0.8778, 0.7226], ["H", "2i", 0.1589, 0.687, 0.8567], ["H", "2i", 0.2239, 0.2808, 0.0803], ["H", "2i", 0.2309, 0.0233, 0.2746], ["H", "2i", 0.2449, 0.2692, 0.441], ["H", "2i", 0.2548, 0.5234, 0.245], ["H", "2i", 0.3871, 0.0674, 0.4446], ["H", "2i", 0.3927, 0.4909, 0.1098], ["H", "2i", 0.486, 0.1961, 0.2233], ["H", "2i", 0.5068, 0.3175, 0.3165], ["U", "2i", 0.3789, 0.2516, 0.7505], ["C", "2i", 0.0727, 0.8006, 0.803], ["C", "2i", 0.1693, 0.3672, 0.1414], ["C", "2i", 0.1721, 0.1122, 0.3329], ["C", "2i", 0.3051, 0.1784, 0.3847], ["C", "2i", 0.3087, 0.4289, 0.1907], ["O", "2i", 0.0608, 0.3217, 0.726], ["O", "2i", 0.0749, 0.6865, 0.4925], ["O", "2i", 0.1381, 0.8258, 0.0765], ["O", "2i", 0.2466, 0.0815, 0.9363], ["O", "2i", 0.3176, 0.4504, 0.5515], ["O", "2i", 0.328, 0.7461, 0.5647], ["O", "2i", 0.3436, 0.6848, 0.3581], ["O", "2i", 0.3538, 0.4319, 0.8193], ["O", "2i", 0.3972, 0.9083, 0.1206], ["O", "2i", 0.3956, 0.0747, 0.6798], ["O", "2i", 0.4033, 0.7853, 0.9417], ["S", "2i", 0.2655, 0.6462, 0.4933], ["S", "2i", 0.2964, 0.8942, 0.0177]], "relaxed_in": "r²SCAN+rVV10", "starting_structure": "a measured one from the Crystallography Open Database"}, "values": {"refractive_index_at_long_wavelengths": 1.67, "electronic_permittivity": 2.79, "refractive_index_at_589_nm": 1.69, "refractive_index_at_589_nm_by_polarisation": {"nearly perpendicular to the bc plane": 1.66, "at 22° from b": 1.7, "at 40° from c": 1.71}, "birefringence_at_long_wavelengths": 0.05, "birefringence_at_589_nm": 0.049, "abbe_number": 41, "onset_of_direct_absorption_at_1_per_μm_eV": 4.16, "onset_above_band_gap_eV": 0.02, "onset_of_direct_absorption_at_10_per_μm_eV": 4.36, "direct_absorption_at_589_nm_per_μm": 0, "efficiency_of_an_ideal_solar_cell_0.5_μm_thick_by_direct_absorption_percent": 0.0}, "ground_state": {"method": "r²SCAN+rVV10", "program": "dft", "energy_above_hull_meV_per_atom": 111, "magnetic_order": "none"}, "notes_on_the_results": {"notes": ["Every transition is moved up by 1.70 eV, which makes the least direct gap 4.14 eV, as in HSE06. That is also its band gap.", "The transition across r²SCAN+rVV10's least direct gap, at the zone-boundary point k = (0, 0.5, 0), is weak: its Kane energy 2|p|²/m is 0.01 eV, as a mean over polarisations. That is summed over the 3 transitions within about 0.03 eV of the lowest. No transition at that point up to 3.0 eV higher has a mean Kane energy of 1 eV.", "Some polarisation reaches 1 per μm at 4.14 eV, and at 4.42 eV all of them do, a spread of 0.27 eV. The first polarisation lies at 42° from c and the last at 33° from b, 85° apart.", "Up to 11 eV, the mean ε₂, smoothed by 0.1 eV, has peaks of 1.4 at 4.6 eV, 0.51 at 6.2 eV and 0.79 at 8.4 eV.", "Local fields would lower the index and the absorption most for light polarised perpendicular to its chains. With an empty 5f shell, the real absorption can begin far under HSE06's gap. UO₃'s begins about 1 eV under it (Wei et al., Chem. Sci. 16, 6744, 2025), and uranyl salts absorb from 2.5 eV (Skrodzki et al., Sci. Rep. 8, 11629, 2018), though our HSE06 gives UO₂F₂ a gap of 5.0 eV. If p, d or f levels of uranium form a band edge, spin–orbit coupling mixes them, which can brighten a weak or forbidden transition, though not one that parity forbids, and can shrink the spread between polarisations. r²SCAN+rVV10 misplaces the f levels of uranium, so the transitions from or to them are unreliable.", "Spin–orbit coupling, which is left out, narrows the least direct gap by 0.19 eV, and may move the onsets by as much.", "A uranyl group also absorbs light from about 2.5 eV (Skrodzki et al., 2018, Sci. Rep. 8, 11629), by an excitation within the group, which a band gap leaves out.", "The remaining notes are on the crystal's structure and ground state.", "The ground state's band edges weren't searched for again with spin–orbit coupling, so its gap with that may be too wide."]}, "run_times": {"this_property": ["HSE06 single point with band energies (74 atoms, 18 k-points, bands at 6 k-points): 7.1 min on 32 vCPUs (AMD EPYC).", "r²SCAN+rVV10 single point with independent-particle optics (74 atoms, 32 k-points, 328 bands, k·p interpolation between the k-points): 90 s on 16 vCPUs (AMD EPYC).", "r²SCAN+rVV10 single point with independent-particle optics (74 atoms, 32 k-points, 1 k-point for the optics, 117 empty bands): 70 s on 16 vCPUs (AMD EPYC).", "Together these used 4.5 vCPU-hours."]}}